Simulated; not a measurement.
{"formula": "LaCo2BP", "space_group": "I4mm", "property": "optical response and colour of a metal", "method": {"name": "r²SCAN", "program": "dft", "known_error": "In our tests on 21 metals, its reflectance near 633 nm missed the measured one by 4 percentage points in the median, but by 19 to 28 in copper, TiN and AuAl₂, and in an earlier test by 38 in VN."}, "notes": ["The spectrum is that of independent particles, without local fields or spin–orbit coupling. The free electrons' damping isn't calculated, but taken as 0.1 eV. The transitions between bands are smeared by 0.1 eV, and their lifetimes, which would smooth peaks and dips, are left out.", "A reflectance is a flat surface's at normal incidence, and the colour is that of its mirror reflection in daylight. They and ε are means over polarisations. The film is free-standing and has that mean ε, and the sunlight is AM1.5G. The sphere is far smaller than the wavelength, and a value for a range is a mean over photon energy. The dip is the lowest clear local minimum from 390 to 750 nm, and its place is only rough.", "r²SCAN misplaces the f levels of La, so the transitions from or to them are unreliable.", "The lowest plasmon is taken as the first energy at which ε₁ rises through zero with an ε₂ under 2, or under 5 if that zero is sharp. The strongest peak of energy loss can lie far higher. Over 8 eV ε₁ often grazes zero, so the plasmon can be many eV wide, and another zero could have counted. Its energy hasn't been tested against measurement.", "The remaining notes are on the crystal's structure and ground state.", "r²SCAN puts the magnetic metals Cr, Fe and Co too low in energy beside many of their compounds, so one that has been made can seem unstable, most of all where that element is among its competing phases."], "values": {"unscreened_plasma_energy_of_free_electrons_eV": 3.03, "least_unscreened_plasma_energy_over_polarisations_eV": 2.73, "polarisation_of_plasmon_and_onset": "along c", "lowest_plasmon_eV": 14.11, "interband_onset_eV": null, "reflectance_percent": {"450 nm": 38, "550 nm": 49, "633 nm": 54, "650 nm": 54}, "permittivity_at_633_nm": {"ε1": 2.4, "ε2": 20}, "dip_in_reflectance": {"wavelength_nm": 450, "reflectance_percent": 38}, "interband_ε2": {"0.5 eV": 32, "0.75 eV": 35, "1 eV": 34, "1.25 eV": 27, "1.5 eV": 23, "2 eV": 21, "3 eV": 13, "5 eV": 9.5}, "colour_CIELAB": {"L*": 76, "a*": 2, "b*": 11, "C*": 11}, "sunlight_absorbed_by_an_opaque_piece_percent": 48, "daylight_through_a_10_nm_film_percent": 28, "width_of_hyperbolic_range_eV": 0.0, "absorption_of_a_small_sphere_in_water_um2_per_um3": {"400 to 700 nm": 17, "700 to 1350 nm": 5.2}, "mean_interband_ε2_from_800_to_2500_nm": 30}, "structure": {"cell": {"a": 3.646, "c": 10.89}, "sites": [["La", "2a", 0, 0, 0], ["Co", "4b", 0, 0.5, 0.2396], ["B", "2a", 0, 0, 0.6673], ["P", "2a", 0, 0, 0.3506]], "relaxed_in": "r²SCAN", "starting_structure": "a calculated one from the Open Quantum Materials Database"}, "ground_state": {"method": "r²SCAN", "program": "dft", "energy_above_hull_meV_per_atom": 131, "magnetic_order": "none"}, "notes_on_the_results": {"notes": ["The free electrons' plasma energy is 3.03 eV (2.7 across c and 3.5 along c). The plasmon is given for light polarised along c, where the crystal conducts best. That polarisation's ε₁ first rises through zero at 0.60 eV, but with an ε₂ of 23 that is too damped to count as a plasmon. The lowest zero that is sharp, or has little loss, is the plasmon at 14.11 eV.", "Up to 8 eV, the mean ε₂ of the transitions between bands has local peaks of 37 at 0.9 eV, 9.5 at 5.0 eV and 7.9 at 7.1 eV. For light polarised along c, the ε₂ of the transitions between bands is already over 1 at 0.3 eV, the lowest energy that is looked at, so no onset is given. A clear window, in which it stays under 1 just above the plasmon, is looked for only where the plasmon lies under 5 eV.", "At 633 nm, by axis, ε is 5.7 + 25i across c and −4.3 + 11i along c.", "Between 0.5 and 5 eV, a small sphere of it in water absorbs with its most prominent peak at 4.48 eV, where its cross-section for each volume is 48 μm² per μm³ and ε is −0.60 + 6.4i for the polarisation that absorbs most. The sphere's plasmon needs ε₁ near −3.5 and a small ε₂.", "From 6.47 eV to 7.38 eV, ε₁ is negative for one polarisation and positive for another, and that is the widest of several such stretches. But to count as hyperbolic it has to be larger in size than ε₂ in both, and no such range is 0.05 eV wide. Within that stretch it comes nearest at 7.05 eV, where ε is 1.7 + 7.8i across c and −1.7 + 7.7i along c."]}, "run_times": {"this_property": ["r²SCAN single point with independent-particle optics (5 atoms, 800 k-points, 400-point k-mesh for the optics, 72 bands, k·p interpolation between the k-points): 42 s on 4 vCPUs (AMD EPYC)."]}}